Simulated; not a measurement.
{"formula": "BaPd5Ag7", "space_group": "Imm2", "property": "Bader charges", "method": {"name": "r²SCAN, with Bader's analysis of the density", "program": "our DFT code", "known_error": "In our tests on over 100 crystals, our DFT code's and VASP's mean charges of an element differed by 0.01 e in the median, and by about 0.3 e at most, in perchlorates, where our DFT code's match a calculation with all the electrons."}, "notes": ["Sites are numbered by element in the order of the structure's list, and are given only where an element's atoms differ by 0.05 e or more.", "A Bader charge is not an oxidation state: in a salt it's usually smaller, and in an alloy it also counts how the atoms share the space.", "Our own script averages the atoms' charges, and gives any maximum of the density on a bond between two like atoms of a non-metal or metalloid to those atoms.", "Electrons between the atoms, as in an electride, count as an atom's unless the density has a maximum there."], "structure": {"cell": {"a": 5.433, "b": 9.408, "c": 9.387}, "sites": [["Ba", "2a", 0, 0, 0], ["Pd", "2b", 0, 0.5, 0.2783], ["Pd", "8e", 0.2498, 0.2492, 0.757], ["Ag", "2a", 0, 0, 0.3558], ["Ag", "2a", 0, 0, 0.6539], ["Ag", "2b", 0, 0.5, 0.7354], ["Ag", "4d", 0, 0.2748, 0.5063], ["Ag", "4d", 0, 0.3534, 0.0094]], "relaxed_in": "r²SCAN", "starting_structure": "a calculated one from the Alexandria database"}, "values": {"mean_charges_e": {"Ba": 1.33, "Pd": -0.3, "Ag": 0.02}, "charges_of_unlike_sites_e": {"Ag1": 0.07, "Ag2": 0.08, "Ag3": -0.05, "Ag4": -0.04, "Ag5": 0.07}, "mean_basin_volumes_Å3": {"Ba": 23.9, "Pd": 17.9, "Ag": 18.1}}, "ground_state": {"method": "r²SCAN", "program": "our DFT code", "energy_above_hull_meV_per_atom": 25, "magnetic_order": "none"}, "run_times": {"this_property": ["Our DFT code, r²SCAN single point with Bader charges (13 atoms, 360 k-points): 30 s on 16 vCPUs (AMD EPYC)."]}}